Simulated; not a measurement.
{"formula": "Sc3CrAl3Ge2", "space_group": "P-62m", "property": "electric field gradients and quadrupole couplings", "method": {"name": "r²SCAN", "program": "dft", "known_error": "In our tests on 74 crystals, none a known magnet or with a U, 83 quadrupole couplings lay typically 10% from the measured ones, but small ones can be far off, and in four salts with nearly degenerate d orbitals Fe's Mössbauer splittings were mostly 1.6 to 3 times too large."}, "notes": ["The gradients are for atoms at rest. Vzz is the tensor's principal value of largest size. A coupling is the size of eQVzz/h, for the isotope's tabulated quadrupole moment Q (Stone, IAEA, INDC(NDS)-0833, 2021).", "The remaining notes are on the crystal's structure and ground state.", "r²SCAN puts the magnetic metals Cr, Fe and Co too low in energy beside many of their compounds, so one that has been made can seem unstable, most of all where that element is among its competing phases.", "A non-collinear magnetic order, of which none was calculated, may be lower.", "r²SCAN can give a metal moments that are too large, or that the real one lacks, and can choose the wrong order."], "caution": "Some of these results are doubtful; see the notes after them.", "values": {"sites": {"Sc": {"Vzz_1e21_V_per_m2": 0.52, "asymmetry": 0.71, "isotope": "45Sc", "quadrupole_coupling_size_MHz": 2.77, "highest_NQR_line_MHz": 0.563}, "Cr": {"Vzz_1e21_V_per_m2": -2.43, "asymmetry": 0.13, "isotope": "53Cr", "quadrupole_coupling_size_MHz": 8.82, "highest_NQR_line_MHz": 4.42}, "Al": {"Vzz_1e21_V_per_m2": -2.29, "asymmetry": 0.52, "Vzz_axis": "along c", "isotope": "27Al", "quadrupole_coupling_size_MHz": 8.13, "highest_NQR_line_MHz": 2.33}, "Ge": {"Vzz_1e21_V_per_m2": -5.13, "asymmetry": 0.04, "isotope": "73Ge", "quadrupole_coupling_size_MHz": 24.3, "highest_NQR_line_MHz": 4.05}}}, "structure": {"cell": {"a": 6.701, "c": 4.082}, "sites": [["Sc", "3f", 0.4165, 0, 0], ["Cr", "1a", 0, 0, 0], ["Al", "3g", 0.7585, 0, 0.5], ["Ge", "2d", "1/3", "2/3", 0.5]], "relaxed_in": "r²SCAN", "starting_structure": "a calculated one from the Alexandria database"}, "ground_state": {"method": "r²SCAN", "program": "dft", "energy_above_hull_meV_per_atom": 20, "magnetic_order": "antiferromagnetic"}, "notes_on_the_results": {"notes": ["By Löwdin's projections, Al's p orbital along the axis of Vzz holds 0.99 electrons, and the two across it 0.72 each on average. These counts move charge from anions to cations, so they compare only between sites with like neighbours, and to about 0.03 electron. In our tests such counts followed large changes of a gradient, but not always those of about 10%.", "At Sc, Cr and Ge, a coarser mesh of k-points may change the gradient by up to a quarter, or by 0.04 × 10²¹ V/m² where it is small.", "The gradients are those of the magnetic state, whose order, uneven filling of the orbitals or slight distortion can give a site a gradient or an asymmetry that the structure's symmetry forbids. Where it makes a site's atoms differ, the largest is given. Vzz runs from −2.29 to −2.17 at Al and from −5.13 to −4.62 at Ge. An NQR line leaves out the hyperfine field of that order, which would split it.", "The remaining notes are on the crystal's structure and ground state.", "In its magnetic order, a distortion shifts atoms by up to 0.03 Å, which is averaged out in the structure that is given."]}, "run_times": {"this_property": ["r²SCAN single point with electric field gradients, 2 runs (36 atoms, spin-polarised): 75 s (80 k-points) and 1.9 min (192 k-points) on 16 vCPUs (AMD EPYC).", "r²SCAN single point (36 atoms, 192 k-points, spin-polarised): 2.9 min on 16 vCPUs (AMD EPYC).", "Together these used 96 vCPU-minutes."]}}